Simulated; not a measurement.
{"material": "amorphous SiO₂/largely crystalline HfO₂ with an oxide layer of 75% Ac and 25% Ga", "family": "dipole layers between amorphous silica and largely crystalline hafnia", "design": {"dopant": "Ac", "codopant": "Ga", "share": 25}, "added_cations_1e14_per_cm2": {"Ac": 5.44, "Ga": 1.81}, "method": "Learned potentials made this structure. NEP89 quenched the two films, and PET-MAD relaxed them, and then, with every mass set to 25 u, melted the middle of the stack at 5000 K, held it at 3200 K for 4.5 ps, cooled it to 1400 K in 9 ps and then to 100 K, and relaxed it. r²SCAN at 500 eV (PAW, Γ point, dipole correction) then relaxed it for up to 12 steps, towards 0.12 eV/Å. Atoms tagged 0 stayed where the potentials put them, and those tagged 2 moved as one body. The undoped stacks' and crystalline oxides' values were calculated beforehand in the DFT code, with the same PAW files. A threshold shift is the vacuum step of a blank, which is the same stack with a layer of HfO₂, less this stack's.", "check_against_measurements": "This method missed its check: for six elements, differences between mean shifts were 0.32 V off, where 0.25 was allowed and predicting no change gives 0.44. That supports a large change's direction, and not its size. The other quantities are unchecked. No measured shift was compared for Ac. No measured shift was compared for Ga.", "limits": "There is no silicon channel, gate metal or fixed charge, and the layer was put at the interface by hand. The potentials have no explicit long-range electrostatics. PET-MAD's energies favour large dipoles more than r²SCAN's do, so it probably exaggerates differences between layers. The slab's free faces can set its gap. The melt's height is fixed by an assumed volume for each oxide, which the added thickness mostly repeats.", "note": "This is one small glass. Its step scatters from glass to glass by 0.6 to 1.2 V, depending on the layer, so only the mean of many is a prediction. A state's shares are as the DFT code divides it among the atoms, and another division would give other shares.", "zero_of_the_shifts": "The blank only adds HfO₂ to HfO₂, which should shift nothing, yet its vacuum step lies 0.26 ± 0.05 V from that of the stack with no layer, for an unknown cause. So the zero of these shifts is unsure by about that much, and those from the blank were mostly more negative than the measured ones.", "threshold_shift_of_all_cells_V": {"mean": -0.491, "standard_error": 0.072, "cells": 126, "mean_from_the_stack_with_no_layer": -0.238}, "r2SCAN": {"vacuum_step_hafnia_less_silica_eV": -1.942, "slab_gap_eV": 3.661, "highest_filled_state_shares": {"Si": 0.02, "O": 0.96, "Hf": 0.01, "Ac": 0.01, "Ga": 0.0}, "lowest_empty_state_shares": {"Si": 0.0, "O": 0.39, "Hf": 0.6, "Ac": 0.0, "Ga": 0.0}, "threshold_shift_V": 0.523, "largest_force_left_eV_per_angstrom": 0.071, "dopants": {"Ac": {"effective_coordination_number": 5.92, "oxygen_bond_angstrom": 2.557, "share_of_its_oxygens_on_Si": 0.59, "share_of_its_oxygens_on_Hf": 0.52}, "Ga": {"effective_coordination_number": 3.99, "oxygen_bond_angstrom": 1.846, "share_of_its_oxygens_on_Si": 0.62, "share_of_its_oxygens_on_Hf": 0.25}}, "Si_O_Si_bridges": 39, "oxygens_on_one_Si": 18, "O_O_bonds": 0}, "structure_from_the_learned_potentials": {"cell_angstrom": [10.5, 10.5, 30.0], "elements": "Si O O Si Si Si Si O O Si Si O Si O O O O O O Si O O Si O O O O Si O Si O Si O O O O O O Si O O O Si O Si O Si Si O Si O Si Si O O Si O O O O O O O Si O Si O O O O O O O O O Hf Hf Hf O O O Hf O Hf O Hf O Hf Hf Hf O O O Hf O O Hf Hf O O Hf Hf O O O Hf O O Hf O O Hf O O O O O Hf Hf O O Hf O O Hf O O Hf Hf O O O O O O O O O O O Hf O O O O Ac O O Ga Ac O O Ac O O O Ac O Ac O O O Ga Ac", "tags": "00011000001101010111011001100101111101110100111110001101111001001010101012121222221222212211211211212121112211121121212211221222211121121121112211111111111111111111", "positions_angstrom": [[0.76, 0.581, 6.141], [4.452, 4.374, 8.307], [8.65, 3.185, 7.03], [2.643, 5.183, 13.939], [9.424, 4.033, 10.832], [4.683, 7.5, 6.84], [5.706, 1.906, 6.233], [0.191, 9.733, 6.847], [2.17, 0.05, 5.488], [8.631, 1.666, 6.441], [6.453, 7.42, 10.843], [4.836, 7.479, 10.609], [9.533, 9.768, 7.99], [10.177, 3.344, 19.175], [4.379, 6.017, 6.227], [9.696, 5.351, 11.803], [1.183, 1.844, 7.066], [2.224, 3.67, 14.377], [7.872, 3.602, 11.238], [7.053, 2.354, 11.869], [5.341, 3.475, 5.969], [5.777, 10.141, 9.418], [6.446, 7.877, 13.812], [3.704, 10.429, 7.743], [3.813, 7.754, 8.196], [5.27, 10.235, 11.992], [10.411, 7.418, 13.517], [9.352, 4.511, 7.634], [2.787, 3.875, 6.33], [8.47, 9.782, 15.01], [4.206, 8.718, 5.85], [9.955, 3.307, 16.522], [10.424, 9.634, 9.375], [6.805, 6.893, 15.03], [10.394, 2.886, 11.364], [4.894, 10.014, 18.767], [7.197, 1.58, 5.69], [7.261, 8.83, 10.946], [3.212, 4.364, 9.44], [6.61, 6.915, 12.42], [8.646, 0.603, 7.683], [3.413, 3.725, 10.919], [1.56, 3.396, 7.277], [2.054, 3.38, 8.823], [3.468, 7.424, 9.716], [1.7, 5.724, 12.698], [0.303, 6.455, 12.222], [3.948, 2.244, 11.335], [2.431, 8.602, 10.17], [7.62, 7.162, 7.989], [9.89, 1.242, 5.448], [4.726, 0.668, 8.773], [6.436, 10.204, 10.897], [5.465, 2.629, 11.787], [8.622, 8.436, 7.986], [0.854, 8.945, 10.516], [7.138, 6.726, 9.529], [3.932, 1.402, 9.95], [4.249, 5.21, 13.85], [9.582, 4.357, 9.23], [0.354, 4.46, 6.998], [0.334, 7.456, 10.951], [4.675, 0.869, 5.513], [4.265, 4.461, 6.682], [0.799, 9.914, 11.813], [3.661, 10.243, 6.118], [2.827, 5.922, 9.75], [8.454, 5.859, 7.405], [7.549, 0.44, 15.734], [5.608, 1.663, 7.85], [2.318, 6.102, 15.299], [6.298, 7.531, 7.102], [2.252, 5.066, 20.777], [6.538, 1.586, 24.55], [7.638, 8.598, 20.894], [5.1, 1.585, 23.024], [3.863, 10.111, 13.397], [10.355, 5.08, 23.02], [6.212, 10.334, 22.738], [8.983, 5.079, 24.488], [3.686, 6.84, 22.545], [10.35, 1.585, 23.021], [4.889, 8.353, 14.034], [5.097, 8.586, 23.03], [3.684, 10.338, 22.542], [7.685, 10.334, 24.122], [8.944, 3.325, 22.537], [3.456, 6.695, 20.334], [7.688, 6.833, 24.123], [7.688, 3.33, 24.12], [10.092, 10.351, 18.768], [2.107, 0.205, 19.222], [3.727, 8.59, 24.502], [0.87, 5.015, 19.204], [5.205, 5.359, 16.816], [8.938, 6.835, 22.538], [3.712, 10.217, 20.341], [8.744, 10.332, 20.385], [1.286, 8.585, 24.549], [9.881, 5.185, 20.85], [2.435, 6.835, 24.127], [8.732, 3.228, 20.503], [6.221, 3.333, 22.729], [7.648, 1.557, 20.301], [7.407, 6.804, 19.033], [3.671, 3.436, 20.383], [0.972, 3.333, 22.729], [6.544, 5.081, 24.55], [0.672, 1.593, 18.883], [3.118, 1.449, 12.481], [4.841, 7.123, 18.796], [2.437, 3.333, 24.124], [0.265, 4.674, 17.141], [2.417, 8.407, 20.256], [0.964, 6.835, 22.736], [4.881, 8.553, 20.942], [0.962, 10.336, 22.736], [8.93, 7.004, 20.41], [2.433, 10.336, 24.126], [8.979, 8.585, 24.493], [2.61, 5.849, 18.43], [6.278, 8.563, 19.402], [3.728, 1.585, 24.499], [3.693, 3.331, 22.541], [5.904, 5.289, 18.728], [6.213, 6.836, 22.739], [1.291, 5.082, 24.55], [10.349, 8.586, 23.022], [5.104, 5.082, 23.026], [10.416, 6.908, 18.899], [7.38, 4.184, 19.485], [10.164, 8.635, 20.797], [8.934, 10.336, 22.536], [4.906, 5.152, 20.705], [1.632, 8.332, 17.2], [6.539, 8.584, 24.552], [10.192, 1.475, 20.853], [7.542, 9.944, 18.742], [1.286, 1.588, 24.551], [4.835, 3.457, 18.703], [0.932, 8.833, 18.977], [9.864, 3.555, 14.926], [3.732, 5.084, 24.494], [8.978, 1.58, 24.495], [2.202, 3.056, 19.046], [6.422, 4.67, 14.538], [7.474, 9.145, 13.846], [4.678, 0.509, 14.867], [0.504, 9.214, 13.478], [3.848, 7.574, 16.381], [7.426, 0.976, 11.106], [0.571, 2.105, 16.909], [10.485, 6.887, 16.069], [2.168, 9.373, 14.215], [8.494, 2.971, 17.11], [5.642, 2.778, 15.888], [0.586, 2.139, 13.387], [7.285, 2.285, 13.49], [3.284, 3.704, 16.706], [9.769, 10.423, 14.178], [9.058, 8.701, 16.019], [4.422, 1.587, 20.82], [6.265, 1.398, 14.797], [6.714, 1.62, 17.967]]}, "structure_after_r2SCAN": {"cell_angstrom": [10.5, 10.5, 30.0], "elements": "Si O O Si Si Si Si O O Si Si O Si O O O O O O Si O O Si O O O O Si O Si O Si O O O O O O Si O O O Si O Si O Si Si O Si O Si Si O O Si O O O O O O O Si O Si O O O O O O O O O Hf Hf Hf O O O Hf O Hf O Hf O Hf Hf Hf O O O Hf O O Hf Hf O O Hf Hf O O O Hf O O Hf O O Hf O O O O O Hf Hf O O Hf O O Hf O O Hf Hf O O O O O O O O O O O Hf O O O O Ac O O Ga Ac O O Ac O O O Ac O Ac O O O Ga Ac", "tags": "00011000001101010111011001100101111101110100111110001101111001001010101012121222221222212211211211212121112211121121212211221222211121121121112211111111111111111111", "positions_angstrom": [[0.76, 0.581, 6.141], [4.452, 4.374, 8.307], [8.65, 3.185, 7.03], [2.743, 5.145, 13.702], [9.451, 3.998, 10.81], [4.683, 7.5, 6.84], [5.706, 1.906, 6.233], [0.191, 9.733, 6.847], [2.17, 0.05, 5.488], [8.631, 1.666, 6.441], [6.47, 7.388, 10.788], [4.848, 7.46, 10.602], [9.533, 9.768, 7.99], [10.358, 3.237, 18.919], [4.379, 6.017, 6.227], [9.77, 5.316, 11.751], [1.183, 1.844, 7.066], [2.3, 3.632, 14.1], [7.885, 3.624, 11.219], [7.114, 2.296, 11.736], [5.341, 3.475, 5.969], [5.749, 10.076, 9.346], [6.49, 7.824, 13.663], [3.704, 10.429, 7.743], [3.813, 7.754, 8.196], [5.378, 10.345, 11.922], [10.482, 7.37, 13.39], [9.352, 4.511, 7.634], [2.787, 3.875, 6.33], [8.527, 9.661, 14.908], [4.206, 8.718, 5.85], [10.077, 3.27, 16.289], [10.436, 9.663, 9.351], [6.679, 6.881, 14.942], [10.384, 2.808, 11.278], [5.067, 9.92, 18.468], [7.197, 1.58, 5.69], [7.267, 8.805, 10.876], [3.213, 4.368, 9.432], [6.71, 6.826, 12.318], [8.646, 0.603, 7.683], [3.459, 3.741, 10.905], [1.56, 3.396, 7.277], [2.054, 3.38, 8.823], [3.477, 7.417, 9.713], [1.822, 5.771, 12.483], [0.377, 6.437, 12.086], [4.007, 2.268, 11.32], [2.462, 8.608, 10.173], [7.62, 7.162, 7.989], [9.89, 1.242, 5.448], [4.726, 0.668, 8.773], [6.48, 10.196, 10.784], [5.53, 2.652, 11.753], [8.622, 8.436, 7.986], [0.871, 8.949, 10.466], [7.136, 6.681, 9.49], [3.963, 1.422, 9.941], [4.354, 5.17, 13.671], [9.582, 4.357, 9.23], [0.354, 4.46, 6.998], [0.336, 7.447, 10.821], [4.675, 0.869, 5.513], [4.265, 4.461, 6.682], [0.806, 9.912, 11.759], [3.661, 10.243, 6.118], [2.817, 5.925, 9.721], [8.454, 5.859, 7.405], [7.574, 0.317, 15.585], [5.608, 1.663, 7.85], [2.411, 6.008, 15.091], [6.298, 7.531, 7.102], [2.412, 4.975, 20.538], [6.697, 1.504, 24.241], [7.823, 8.507, 20.6], [5.258, 1.503, 22.715], [3.901, 10.088, 13.256], [10.514, 4.998, 22.711], [6.371, 10.252, 22.428], [9.141, 4.997, 24.179], [3.845, 6.758, 22.236], [10.509, 1.502, 22.712], [4.937, 8.329, 13.724], [5.256, 8.504, 22.721], [3.843, 10.256, 22.233], [7.844, 10.251, 23.813], [9.103, 3.242, 22.228], [3.618, 6.601, 20.012], [7.847, 6.75, 23.814], [7.847, 3.247, 23.811], [10.269, 10.265, 18.45], [2.278, 0.131, 18.931], [3.885, 8.508, 24.193], [1.051, 4.903, 18.959], [5.379, 5.231, 16.563], [9.097, 6.752, 22.229], [3.889, 10.127, 20.019], [8.926, 10.244, 20.067], [1.445, 8.503, 24.24], [10.04, 5.093, 20.567], [2.594, 6.752, 23.818], [8.887, 3.132, 20.196], [6.38, 3.251, 22.42], [7.826, 1.456, 20.048], [7.591, 6.701, 18.757], [3.83, 3.35, 20.075], [1.13, 3.25, 22.42], [6.702, 4.998, 24.241], [0.831, 1.505, 18.541], [3.175, 1.439, 12.433], [5.028, 7.036, 18.509], [2.596, 3.25, 23.814], [0.47, 4.563, 16.937], [2.615, 8.334, 19.974], [1.123, 6.752, 22.427], [5.079, 8.485, 20.646], [1.121, 10.253, 22.427], [9.116, 6.918, 20.1], [2.592, 10.254, 23.817], [9.137, 8.502, 24.184], [2.807, 5.753, 18.212], [6.469, 8.469, 19.104], [3.887, 1.503, 24.19], [3.852, 3.249, 22.232], [6.065, 5.201, 18.437], [6.372, 6.753, 22.43], [1.45, 5.0, 24.24], [10.508, 8.503, 22.713], [5.263, 5.0, 22.717], [10.611, 6.812, 18.64], [7.519, 4.084, 19.228], [10.343, 8.555, 20.511], [9.093, 10.253, 22.226], [5.07, 5.075, 20.428], [1.802, 8.243, 16.955], [6.697, 8.502, 24.244], [10.377, 1.372, 20.556], [7.716, 9.866, 18.467], [1.444, 1.506, 24.242], [4.981, 3.385, 18.431], [1.132, 8.767, 18.689], [9.898, 3.659, 14.73], [3.89, 5.001, 24.186], [9.137, 1.497, 24.186], [2.352, 2.961, 18.766], [6.584, 4.584, 14.269], [7.559, 9.044, 13.705], [4.729, 0.377, 14.773], [0.561, 9.152, 13.405], [4.081, 7.46, 16.048], [7.457, 0.995, 10.839], [0.696, 2.035, 16.57], [10.608, 6.762, 15.879], [2.242, 9.336, 14.068], [8.649, 2.901, 16.93], [5.74, 2.693, 15.594], [0.624, 2.024, 13.289], [7.416, 2.072, 13.317], [3.411, 3.651, 16.384], [9.831, 10.331, 14.127], [9.079, 8.552, 15.901], [4.594, 1.503, 20.521], [6.322, 1.25, 14.58], [6.782, 1.555, 17.737]]}, "run_times": ["melt and quench of 2 cells with the learned potential PET-MAD, 64 runs (164 atoms): 3,773 to 7,438 s each on 4 vCPUs (AMD EPYC).", "r²SCAN relaxation, 128 runs (164 atoms): 340 to 8,489 s each on 16 vCPUs (AMD EPYC, Intel Xeon).", "HSE06 single point, 4 runs (164 atoms): 819 to 1,460 s each on 16 vCPUs (AMD EPYC)."]}